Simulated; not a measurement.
{"formula": "ScNi3Ge2", "space_group": "P6_3/mmc", "property": "Bader charges", "method": {"name": "r²SCAN, with Bader's analysis of the density", "program": "our DFT code", "known_error": "In our tests on over 100 crystals, our DFT code's and VASP's mean charges of an element differed by 0.01 e in the median, and by about 0.3 e at most, in perchlorates, where our DFT code's match a calculation with all the electrons."}, "notes": ["Sites are numbered by element in the order of the structure's list, and are given only where an element's atoms differ by 0.05 e or more.", "A Bader charge is not an oxidation state: in a salt it's usually smaller, and in an alloy it also counts how the atoms share the space.", "Our own script averages the atoms' charges, and gives any maximum of the density on a bond between two like atoms of a non-metal or metalloid to those atoms.", "Electrons between the atoms, as in an electride, count as an atom's unless the density has a maximum there."], "structure": {"cell": {"a": 3.962, "c": 12.212}, "sites": [["Sc", "2b", 0, 0, 0.25], ["Ni", "2a", 0, 0, 0], ["Ni", "4f", "1/3", "2/3", 0.0863], ["Ge", "4f", "1/3", "2/3", 0.6118]], "relaxed_in": "r²SCAN", "starting_structure": "a guess, made by putting other elements into a known structure and scaling its cell"}, "values": {"mean_charges_e": {"Sc": 1.62, "Ni": -0.28, "Ge": -0.39}, "charges_of_unlike_sites_e": {"Ni1": -0.03, "Ni2": -0.4}, "mean_basin_volumes_Å3": {"Sc": 11.2, "Ni": 12.7, "Ge": 16.9}}, "ground_state": {"method": "r²SCAN", "program": "our DFT code", "energy_above_hull_meV_per_atom": 40, "magnetic_order": "none"}, "notes_on_the_results": {"notes": ["The remaining notes are on the crystal's structure and ground state.", "Another structure of this formula, one from Alexandria in space group C2/m, lies 32 meV per atom below the crystal."]}, "run_times": {"this_property": ["Our DFT code, r²SCAN single point with Bader charges (12 atoms, 588 k-points): 60 s on 4 vCPUs (Intel Xeon)."]}}